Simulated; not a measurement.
{"molecule": "MnCl(CO)", "what": "The cross section and rate for the ionisation of carbonylchloromanganese by electrons, with its polarisability, in the gas", "formula": "CClMnO", "ligands": {"CO": "carbonyl"}, "about": "Each species is calculated as one molecule in vacuum, in its lowest form found. Molecules are chosen to fill series, and some have never been made.", "series": ["The ions of MCl(CO), in the gas", "The ions of Mn(CO)X, in the gas", "The ions of MnCl(CO)ₙ, in the gas"], "method": {"structure": "The lowest form found of the neutral, a quintet, from starts that the learned potential OrbMol-v2 proposed. It was relaxed in ωB97X-D3(BJ), in PySCF.", "cross_section": "The binary-encounter-Bethe (BEB) model of Kim and Rudd (Phys. Rev. A 50, 3954), a formula with no fitted constant, on the binding and kinetic energies of Hartree–Fock orbitals from PySCF 2.15.1. Those are in def2-TZVP. The level with the largest share (80%) of the orbital that ωB97X-D3(BJ)'s ion lacks is moved to ωB97M-V's vertical ionisation energy, as is any that lies above that, and the others keep Hartree–Fock's energies, which are often too deep. The rates depend strongly on those levels, so they're rougher than the peak. It's the total over all the ions that a collision gives, but leaves out excitation followed by autoionisation. Orbitals of like energies are listed together. Atoms beyond Ne have that basis uncontracted, and SBKJC core potentials, after Huo and Kim (Chem. Phys. Lett. 319, 576). Ionisation from those cores is left out.", "on_G₀W₀'s_levels": "The same sum, on ωB97X-D3(BJ)'s orbitals in that basis, with their binding energies from PySCF's G₀W₀ (density-fitted, by analytic continuation), and with no level moved. Each estimates a band of the photoelectron spectrum, without spin–orbit coupling, though beyond about 20 eV a real band often breaks up into satellites. Levels that DFT puts deeper than 40 eV only keep DFT's energies, and are marked so. A level's make-up is Löwdin's, in the free atoms' orbitals. Each spin has levels of its own, which only roughly stand for the ion's multiplets.", "dipole_and_polarisability": "ωB97M-V without its VV10 term, in PySCF, with all electrons in x2c-TZVPPall and diffuse functions. The polarisability is the electronic part alone, from the dipole in small static fields."}, "checks_against_measurements": ["On 1 measured peak cross section of a transition metal's compound, BEB on Hartree–Fock's levels is off by 0.30 Å² (2.0%), but that is too few to judge. BEB on G₀W₀'s levels is off by 9.7%.", "The rates, and the cross sections away from the peak, aren't checked.", "On 23 measured first photoelectron bands of transition metals' compounds (mostly closed shells), G₀W₀ is off by a mean of 0.25 eV (2.6%) and at most 0.7 eV, which passes the limit of 5% that was set beforehand. Their deeper levels aren't checked.", "On 16 measured polarisabilities (of hydrides, halides, three metallocenes and OsO4), ωB97M-V is off by a mean of 0.31 Å³ (3.6%), which passes the limit of 6% that was set beforehand, as do its trends. It had no case like this one, so this counts as unchecked."], "doubts": ["Some of these results are doubtful; see the notes after them."], "vertical_ionisation_energy_eV": {"ωB97M-V": 7.68, "PBE0-D3(BJ)": 7.76, "r²SCAN-D4": 7.84, "B2GP-PLYP-D3(BJ)": 7.35, "CCSD(T)": 7.44}, "Hartree–Fock_orbitals_[binding_eV,kinetic_eV,electrons]": [[7.8, 43.7, 1, "moved to the ionisation energy"], [12.0, 28.6, 2], [12.2, 22.3, 2], [12.9, 34.8, 1], [13.4, 26.0, 1], [14.6, 72.6, 1], [14.9, 54.0, 1], [15.7, 49.9, 1], [15.7, 56.5, 1], [17.3, 50.4, 1], [18.1, 55.3, 1], [18.4, 168.7, 4], [18.7, 110.8, 1], [20.6, 75.3, 1], [21.6, 63.5, 1], [28.6, 15.6, 2], [39.5, 77.1, 2], [62.0, 92.0, 3], [76.1, 94.6, 3], [100.9, 50.3, 1], [112.7, 51.2, 1], [307.6, 436.0, 2], [560.6, 794.4, 2]], "BEB_cross_section_Å²": {"8 eV": 0.0312, "10 eV": 0.237, "12 eV": 0.425, "15 eV": 1.34, "20 eV": 3.15, "30 eV": 5.88, "50 eV": 8.23, "70 eV": 8.84, "100 eV": 8.79, "200 eV": 7.31, "500 eV": 4.52, "1000 eV": 2.81}, "its_peak": {"eV": 82, "Å²": 8.9}, "BEB_rate_coefficient_for_Maxwellian_electrons_m³_per_s": {"kT = 2 eV": {"value": 3.1e-16, "with_the_methods'_highest_and_lowest_ionisation_energies": [2.9e-16, 3.7e-16]}, "kT = 3 eV": {"value": 2.1e-15, "with_the_methods'_highest_and_lowest_ionisation_energies": [2e-15, 2.3e-15]}, "kT = 5 eV": {"value": 1.2e-14, "with_the_methods'_highest_and_lowest_ionisation_energies": [1.2e-14, 1.3e-14]}, "kT = 10 eV": {"value": 6e-14, "with_the_methods'_highest_and_lowest_ionisation_energies": [6e-14, 6.2e-14]}}, "on_G₀W₀'s_levels": {"G₀W₀_levels_[binding_eV,kinetic_eV,electrons,make-up]": [[7.4, 78.4, 1, "41% Mn 3d, 31% C 2p"], [10.3, 68.8, 1, "72% Cl 3p, 25% Mn 3d"], [10.5, 95.2, 1, "47% Mn 3d, 25% Cl 3p"], [10.6, 53.9, 1, "82% Cl 3p"], [11.2, 23.5, 1, "96% Cl 3p"], [11.2, 26.1, 1, "92% Cl 3p"], [11.9, 115.7, 1, "69% Mn 3d, 27% Cl 3p"], [12.1, 27.4, 1, "89% Cl 3p"], [12.2, 71.8, 1, "53% Cl 3p, 31% Mn 3d"], [12.2, 162.7, 2, "94% Mn 3d"], [12.5, 131.5, 1, "78% Mn 3d"], [15.6, 55.0, 1, "65% O 2p, 30% C 2p"], [16.0, 64.9, 1, "25% O 2p, 22% C 2p"], [16.1, 53.4, 3, "52% O 2p, 29% C 2p"], [16.3, 54.6, 1, "67% O 2p, 29% C 2p"], [19.3, 67.5, 2, "46% O 2p, 24% C 2s"], [23.6, 15.6, 2, "93% Cl 3s"], [34.8, 78.5, 2, "58% O 2s"], [55.9, 91.9, 3, "100% Mn 3p", "DFT's"], [61.6, 93.7, 3, "100% Mn 3p", "DFT's"], [88.7, 50.1, 1, "98% Mn 3s", "DFT's"], [94.1, 50.8, 1, "99% Mn 3s", "DFT's"], [282.8, 435.4, 2, "100% C 1s", "DFT's"], [525.4, 793.7, 2, "100% O 1s", "DFT's"]], "BEB_cross_section_Å²": {"8 eV": 0.0396, "10 eV": 0.182, "12 eV": 0.571, "15 eV": 1.77, "20 eV": 3.81, "30 eV": 6.82, "50 eV": 9.42, "70 eV": 10.2, "100 eV": 10.2, "200 eV": 8.58, "500 eV": 5.35, "1000 eV": 3.33}, "its_peak": {"eV": 84, "Å²": 10.3}, "BEB_rate_coefficient_for_Maxwellian_electrons_m³_per_s": {"kT = 2 eV": 3.6e-16, "kT = 3 eV": 2.5e-15, "kT = 5 eV": 1.4e-14, "kT = 10 eV": 7.1e-14}, "agreement": "Its first level, at 7.41 eV, is 3% below ωB97M-V's vertical ionisation energy. Its peak is 15% above that on Hartree–Fock's levels, and its rate at kT = 3 eV is 21% above theirs."}, "in_ωB97M-V": {"dipole_moment_D": 2.25, "mean_polarisability_Å³": "It has no value, since the dipole didn't change linearly with the field."}, "atoms_in_ωB97X-D3(BJ)_Å": "Mn 0.000 0.000 0.000; Cl -1.471 -1.498 -0.642; C 1.287 1.311 0.575; O 2.055 2.092 0.919", "notes_on_the_results": {"doubts": ["In the reference determinant of CCSD(T), MnCl(CO) is a mixture of spins (⟨S²⟩ is 6.62, against 6.00 for a pure quintet), which makes CCSD(T) and B2GP-PLYP-D3(BJ) less sure."]}, "run_times": ["ωB97X-D3(BJ) relaxations of a neutral species, with its vibrations, and its single points in four functionals and with spin–orbit coupling, and its ions at that structure, its Hartree–Fock orbitals and its dipole in small fields, in PySCF (4 atoms): 883 s on 4 vCPUs (AMD EPYC).", "ωB97X-D3(BJ) single points of a neutral and its cation, with the neutral's Hartree–Fock orbitals and G0W0 levels, in PySCF (4 atoms): 65 s on 4 vCPUs (AMD EPYC)."]}